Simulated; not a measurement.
{"formula": "Hf3Zr3MnTe2", "space_group": "P-62m", "property": "Bader charges", "method": {"name": "r²SCAN, with Bader's analysis of the density", "program": "our DFT code", "known_error": "In our tests on over 100 crystals, our DFT code's and VASP's mean charges of an element differed by 0.01 e in the median, and by about 0.3 e at most, in perchlorates, where our DFT code's match a calculation with all the electrons."}, "notes": ["A Bader charge is not an oxidation state: in a salt it's usually smaller, and in an alloy it also counts how the atoms share the space.", "Our own script averages the atoms' charges, and gives any maximum of the density on a bond between two like atoms of a non-metal or metalloid to those atoms.", "Electrons between the atoms, as in an electride, count as an atom's unless the density has a maximum there.", "The values leave out spin–orbit coupling.", "The remaining notes are on the crystal's structure and ground state.", "r²SCAN can give a metal moments that are too large, or that the real one lacks, and can choose the wrong order."], "values": {"mean_charges_e": {"Hf": 0.77, "Zr": 1.0, "Mn": -1.88, "Te": -1.71}, "mean_basin_volumes_Å3": {"Hf": 18.5, "Zr": 17.9, "Mn": 21.7, "Te": 29.9}}, "structure": {"cell": {"a": 7.686, "c": 3.724}, "sites": [["Hf", "3f", 0.2379, 0, 0], ["Zr", "3g", 0.5925, 0, 0.5], ["Mn", "1b", 0, 0, 0.5], ["Te", "2c", "1/3", "2/3", 0]], "relaxed_in": "r²SCAN", "starting_structure": "a calculated one from the Open Quantum Materials Database"}, "ground_state": {"method": "r²SCAN", "program": "our DFT code", "energy_above_hull_meV_per_atom": 5, "magnetic_order": "ferromagnetic"}, "run_times": {"this_property": ["Our DFT code, r²SCAN single point with Bader charges (9 atoms, 624 k-points, spin-polarised): 3.9 min on 4 vCPUs (AMD EPYC)."]}}